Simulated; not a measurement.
{"formula": "Rb2Zn3PtF12", "space_group": "R-3m", "property": "Bader charges", "method": {"name": "r²SCAN, with Bader's analysis of the density", "program": "our DFT code", "known_error": "In our tests on over 100 crystals, our DFT code's and VASP's mean charges of an element differed by 0.01 e in the median, and by about 0.3 e at most, in perchlorates, where our DFT code's match a calculation with all the electrons."}, "notes": ["Sites are numbered by element in the order of the structure's list, and are given only where an element's atoms differ by 0.05 e or more.", "A Bader charge is not an oxidation state: in a salt it's usually smaller, and in an alloy it also counts how the atoms share the space.", "Our own script averages the atoms' charges, and gives any maximum of the density on a bond between two like atoms of a non-metal or metalloid to those atoms.", "The values leave out spin–orbit coupling.", "The remaining notes are on the crystal's structure and ground state.", "In our tests on compounds of Rh, Ir, Pd, Pt or Au with oxygen or a halogen, the gap in r²SCAN was typically 30 to 50% narrower than HSE06's, which may itself be too wide."], "values": {"mean_charges_e": {"Rb": 0.94, "Zn": 1.53, "Pt": 2.01, "F": -0.71}, "charges_of_unlike_sites_e": {"F1": -0.63, "F2": -0.78}, "mean_basin_volumes_Å3": {"Rb": 29.5, "Zn": 8.6, "Pt": 12.4, "F": 15.0}}, "structure": {"cell": {"a": 7.254, "c": 18.801}, "sites": [["Rb", "6c", 0, 0, 0.3988], ["Zn", "9d", 0.5, 0, 0.5], ["Pt", "3a", 0, 0, 0], ["F", "18h", 0.1311, 0.8689, 0.945], ["F", "18h", 0.1329, 0.8671, 0.1889]], "relaxed_in": "r²SCAN", "starting_structure": "a calculated one from the Alexandria database"}, "ground_state": {"method": "r²SCAN", "program": "our DFT code", "energy_above_hull_meV_per_atom": 55, "magnetic_order": "none"}, "notes_on_the_results": {"notes": ["The basins leave out 3% of the cell, where the density is under 0.001 electrons per bohr³."]}, "run_times": {"this_property": ["Our DFT code, r²SCAN single point with Bader charges (18 atoms, 5×5×5 k-mesh): 45 s on 4 vCPUs (Intel Xeon)."]}}